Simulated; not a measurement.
{"title": "HCl breaking its H–Cl bond, on bare Rh(111)", "sort": "an etchant's dissociation", "process": "chemical etching, by neutral molecules or atoms in a vacuum, with no ions, light or solvent", "equation": "the surface + HCl(g) → Cl (on 3 Rh) + H (on 3 Rh)", "notation": "A star marks an atom that is bound to the rest of the solid, a dot a dangling bond, and (g) one molecule or atom in the gas.", "surface": "bare Rh(111).", "molecules": ["HCl, hydrogen chloride"], "series": [{"series": "A molecule breaks one of its bonds on a bare surface (the surface: bare Rh(111))", "what_changes": "the etchant", "here": "HCl"}, {"series": "A molecule breaks one of its bonds on a bare surface (the etchant: HCl)", "what_changes": "the surface and its site", "here": "bare Rh(111)"}], "method": {"slab": "The slab was cut from the bulk crystal, with 4 atomic layers. The lowest 2 are held at the bulk's places. For this record DFT relaxed all but the 32 held atoms of the slab's 64 (Rh₆₄), in a periodic cell of 10.71 by 10.71 Å at 120° (0.99 nm²) that is 22.5 Å high.", "dft": "Plane-wave PAW DFT, with a cutoff of 510 eV (around which the plane waves fade out), a 3×3 mesh of k-points centred on Γ, Gaussian smearing of 0.2 eV and a dipole correction. Each gas is one molecule in a box, at the same cutoff. Structures were converged on r²SCAN+rVV10's own forces, to 0.03 eV/Å unless a doubt says otherwise, by our optimiser, in which a learned potential only chooses the next point. Each energy is then a single point with a search for lower electronic states, magnetic ones included. That search keeps the metal's magnetic order. The values in rev-vdW-DF2 and RPBE are such single points on r²SCAN+rVV10's structures, and not those methods' own minima or saddles. RPBE has no dispersion term, so can put a state that dispersion binds, as it does a large adsorbed molecule, far too high.", "search": "Paths were searched with the potential PET-MAD (PET-MAD-S 1.6, learned from r²SCAN without spin), with D3(BJ) added. From 1 choice of reacting atoms it relaxed 103 poses with the bonds half made, tried to climb from 9 of them to saddles, and drove the bonds from 10 other starts, and found 17 paths, repeats included. One of the lowest paths was then tried in DFT. A lower path, or another reaction altogether, may exist. Any barrier between the gas and the path's start wasn't searched for in DFT. Beside those counts, a second search from 24 new starts, with another learned potential, offered DFT two further paths. The lowest product was sought from poses of the whole gas, and then by 407 relaxations in another learned potential, with the fragments set down at random sites or as in like cases' products. DFT relaxed 3 of the forms that those searches gave. The times that are listed leave out those searches' runs on the potentials.", "zero_point_terms": "They are harmonic, from the vibrations of 4 atoms at and around the reacting bonds, with all the others held."}, "known_errors": ["This sort of step hasn't been checked against measurements. Where 17 saddles from the same search were set against experiments, mostly for small molecules on silicon and metals, r²SCAN+rVV10's energy from the gas was off by 0.38 eV on average (70% of their mean size), and too low in 16. In a related check of 14 measured bonds of H, O, Cl and I atoms to metals, r²SCAN+rVV10 overbound by a mean 12% (28% in the four with a halogen), where RPBE erred by 5%.", "In a random 44 steps with a whole barrier, a harder search from another seed moved that by a mean 0.04 eV (3%), and lowered no highest saddle by over 0.05 eV, but in two it found only a barrier 0.3 or 0.5 eV (5 or 48%) higher. Of eight with a partial or stray path, it lowered one by 1.05 eV (75% of those barriers' mean). Of 11 with no barrier, it gave a saddle in one. ", "Energies are electronic ones, extrapolated to no smearing, with no zero-point, thermal or entropy terms and no spin–orbit coupling. They hold for this slab and coverage, and the slab's size wasn't varied for this case."], "doubts": ["Some of these results are doubtful; see the notes after them."], "reacting_bonds": {"mechanism_searched": "One H–Cl bond parts. The halves were drawn towards open atoms of the surface, but are free to end anywhere, or to part further.", "site_and_mechanism": "with Cl drawn to Rh and H to Rh", "bonds_to_break": ["Cl65–H66"], "pairs_that_the_search_drew_together": ["Rh49–Cl65", "Rh50–H66"]}, "outcome": "No barrier was found along this path. DFT followed it downhill to the reacted state. It starts 0.19 eV below the reactants apart, with the gas's nearest atom 3.2 Å from one of the surface's. The lowest product found is another form of Cl (on 3 Rh) + H (on 3 Rh).", "values": [{"quantity": "barrier from the path's start to its end", "definition": "No saddle was found, in r²SCAN+rVV10. The other methods didn't test that.", "eV": {"r²SCAN+rVV10": 0.0}}, {"quantity": "reaction energy", "definition": "The energy of the path's end less that of the reactants apart. It's negative where the step releases energy. The product is the minimum in which this path ends, and may not be the lowest.", "eV": {"r²SCAN+rVV10": -2.01, "rev-vdW-DF2": -1.71, "RPBE": -0.99}, "agreement": "The slab's 2 methods with dispersion agree on the sign, and span 0.30 eV, or 15% of r²SCAN+rVV10's value. RPBE, without dispersion, has the same sign as r²SCAN+rVV10.", "zero_point_term_to_add_eV": {"r²SCAN+rVV10": 0.01}}, {"quantity": "reaction energy to the lowest product found", "definition": "The energy of the same bond's splitting, to the lowest product of a separate search over sites and conformers, which a learned potential proposed and DFT relaxed. No path to that product was calculated. This case's series take this value. In it Cl65 is bonded to Rh54, Rh58 and Rh53; H66 is bonded to Rh50, Rh62 and Rh61.", "eV": {"r²SCAN+rVV10": -2.12, "rev-vdW-DF2": -1.81, "RPBE": -1.08}, "agreement": "The slab's 2 methods with dispersion agree on the sign, and span 0.31 eV, or 15% of r²SCAN+rVV10's value. RPBE, without dispersion, has the same sign as r²SCAN+rVV10."}], "notes": ["In rev-vdW-DF2 the atoms' moments differ much from r²SCAN+rVV10's in the surface before the step and the path's end.", "In RPBE the atoms' moments differ much from r²SCAN+rVV10's in the surface before the step and the path's end."], "states": {"about": "All of these are r²SCAN+rVV10's, unless a key names another method. An atom's number is its place in the cell, and a bonded neighbour is any atom within about 1.3 times the sum of the covalent radii, which at a saddle can be a mere contact. Energies count from the surface before the step, with any arriving gas far away. Stiff vibrations are the harmonic ones above 1300 cm⁻¹, of the atoms around the reacting bonds alone. Atoms' moments are Hirshfeld's. Where a molecule has no bound empty level, its LUMO is a state of its box. A d band's centre is taken from 10 eV below the Fermi level to 5 eV above. The dipole is the whole cell's, and is positive where its positive end is on top.", "in_order": [{"state": "the surface before the step", "is": "a minimum", "bonded_neighbours_Å": {"Rh49": "9 Rh at 2.66 to 2.68", "Rh50": "9 Rh at 2.66 to 2.68"}, "bader_charges_e": {"Rh49": -0.05, "Rh50": -0.05}, "moments_muB": {"cell": 0.5, "Rh49": -0.46, "Rh50": -0.46}, "work_function_eV": 5.22, "d_band_centres_from_the_fermi_level_eV": {"Rh49": -1.95, "Rh50": -1.95}, "cell's_moment_by_method_muB": {"r²SCAN+rVV10": 0.5, "rev-vdW-DF2": 0.0, "RPBE": 0.0}, "dipole_e_Å": 0.01}, {"state": "the arriving gas", "is": "a molecule of HCl", "lengths_Å": {"Cl65–H66": 1.28}, "stiff_vibrations_per_cm": [2972], "bonded_neighbours_Å": {"Cl65": "H66 1.28", "H66": "Cl65 1.28"}, "bader_charges_e": {"Cl65": -0.29, "H66": 0.29}, "homo_lumo_gap_eV": {"r²SCAN+rVV10": 7.77}}, {"state": "the path's start", "is": "no minimum, but the point from which DFT's free relaxation began, as the potential's search placed it", "energy_eV": -0.19, "lengths_Å": {"Cl65–H66": 1.29, "Rh49–Cl65": 4.18, "Rh50–H66": 3.31}}, {"state": "the path's end", "is": "a minimum", "energy_eV": -2.01, "lengths_Å": {"Cl65–H66": 3.38, "Rh49–Cl65": 2.48, "Rh50–H66": 1.84}, "bonded_neighbours_Å": {"Rh49": "H66 1.84, Cl65 2.48, 9 Rh at 2.69 to 2.73", "Rh50": "H66 1.84, 9 Rh at 2.63 to 2.73", "Cl65": "Rh52 2.42, Rh64 2.42, Rh49 2.48", "H66": "Rh54 1.84, Rh50 1.84, Rh49 1.84"}, "bader_charges_e": {"Rh49": 0.12, "Rh50": 0.01, "Cl65": -0.41, "H66": -0.18, "sum over the atoms from the gas": -0.59}, "moments_muB": {"cell": 0.46, "Rh49": -0.28, "Rh50": -0.41, "Cl65": -0.04, "H66": 0.0}, "work_function_eV": 5.22, "dipole_e_Å": 0.01, "other_bonds_since_the_reactants": "Rh49–H66, Rh52–Cl65, Rh54–H66 and Rh64–Cl65 formed"}]}, "structures": {"about": "Positions in Å of the reacting groups and the atoms that hold them, with the vacuum along +z. The minima and saddles are r²SCAN+rVV10's. The slab is periodic in its plane, so two bonded atoms may be printed a cell apart.", "the path's start": "Rh49 0.00 6.19 12.51; Rh50 -1.34 8.51 12.51; Rh52 1.34 3.87 12.50; Rh54 1.34 8.51 12.51; Rh64 -1.34 3.87 12.50; Cl65 0.02 7.00 16.61; H66 -0.49 7.32 15.47", "the path's end": "Rh49 0.00 6.17 12.57; Rh50 -1.37 8.53 12.52; Rh52 1.36 3.86 12.54; Rh54 1.37 8.53 12.52; Rh64 -1.36 3.86 12.54; Cl65 0.00 4.52 14.43; H66 0.00 7.77 13.48"}, "notes_on_the_results": {"doubts": ["In r²SCAN+rVV10 this slab is slightly lower with weak magnetic moments, which are probably an artefact of the functional."]}, "run_times": ["search for the step's paths with the learned potential PET-MAD and D3(BJ) (66 atoms): 315 s on 16 vCPUs (Intel Xeon).", "starts for a second search with the learned potential PET-MAD and D3(BJ) (66 atoms): 230 s on 8 vCPUs (AMD EPYC).", "searches for saddles and their ends with a learned potential, and not DFT (66 atoms): 12 s on one shared H100.", "single points on a second search's paths with the learned potential PET-MAD and D3(BJ) (66 atoms): 49 s on 4 vCPUs (AMD EPYC).", "r²SCAN+rVV10 relaxation, with the learned potential PET-MAD choosing the steps, 6 runs (64 to 66 atoms): 150 to 2,371 s each on 16 vCPUs (AMD EPYC 9755, Intel Xeon, Intel Xeon 6975P-C).", "r²SCAN+rVV10 single point, with a search for lower electronic states, 8 runs (64 to 66 atoms): 344 to 2,364 s each on 16 vCPUs (AMD EPYC, AMD EPYC 9755, Intel Xeon, Intel Xeon 6975P-C).", "r²SCAN+rVV10 relaxation of a molecule in the DFT code, with the learned potential PET-MAD choosing the steps (2 atoms): 11 s on 8 vCPUs (AMD EPYC).", "r²SCAN+rVV10 single point of a molecule in the DFT code, with a search for lower electronic states (2 atoms): 14 s on 8 vCPUs (AMD EPYC).", "r²SCAN+rVV10 search for saddles and their ends in the DFT code, with the learned potential PET-MAD choosing the steps (66 atoms): 2,124 s on 16 vCPUs (AMD EPYC).", "rev-vdW-DF2 single point, with a search for lower electronic states, 3 runs (64 to 66 atoms): 213 to 308 s each on 16 vCPUs (Intel Xeon, Intel Xeon 6975P-C).", "RPBE single point, with a search for lower electronic states, 3 runs (64 to 66 atoms): 146 to 263 s each on 16 vCPUs (AMD EPYC, AMD EPYC 9755, Intel Xeon 6975P-C).", "rev-vdW-DF2 single point of a molecule in the DFT code, with a search for lower electronic states (2 atoms): 8 s on 8 vCPUs (AMD EPYC).", "RPBE single point of a molecule in the DFT code, with a search for lower electronic states (2 atoms): 5 s on 8 vCPUs (AMD EPYC).", "r²SCAN+rVV10 force constants by finite differences in the DFT code, 2 runs (64 to 66 atoms): 1,253 to 2,331 s each on 16 vCPUs (Intel Xeon).", "r²SCAN+rVV10 force constants by finite differences in the DFT code (2 atoms): 21 s on 8 vCPUs (AMD EPYC)."]}